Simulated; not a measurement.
{"fragment": "H", "formula": "H", "covered_by": "PF3*, 3 in the cell, or 2.6 a nm²", "face": "NiSi(111)", "about": "Part of a network of reactions for the thermal atomic layer deposition of NiSi on itself. The slab was cut from the crystal at rev-vdW-DF2's lattice (a = 5.156, b = 3.364, c = 5.600 Å), and is 8.2 Å thick, with its lowest 57% of atoms held and Ni and Si outermost. In rev-vdW-DF2 it had the lowest surface energy, by only 1 to 3%, of 39 endings of 9 low-index faces that aren't polar, each in its smallest cell, at chemical potentials midway between those of the film's equilibria with its two neighbouring solids. In rev-vdW-DF2's tests of this slab with Cl, CO and an adatom, a finer k-mesh than the energies' moved an energy of adsorption by up to 0.01 eV (0.8%), a wider cell (where the site was the same) by 0.009 eV (0.7%), and more held layers by 0.03 eV (2.3%), where the percentages are of those energies' mean size.", "method": "Plane-wave PAW DFT in our DFT code. rev-vdW-DF2 made the structures and vibrations, from starts that learned potentials proposed, and r²SCAN+rVV10, optB88-vdW and RPBE are single points on those structures. optB88-vdW is close kin to rev-vdW-DF2, so their agreement shows little. RPBE has no dispersion, so it binds large fragments too weakly, to the slab and to each other. A star marks what is adsorbed. Energies are electronic, with no zero-point energy unless they say so. PET-MAD ran with D3 dispersion. The slab is Ni42Si48, with its lowest 51 atoms held, in a cell of 1.16 nm² by 25 Å, with a dipole correction. Its k-mesh is 2×2 shifted for structures and 3×3 shifted for energies, which are extrapolated from a Gaussian smearing of 0.2 eV. Each energy had a search for lower electronic states. rev-vdW-DF2's also tested for a magnet, and the other methods have spin only where it found one. In a bond or a structure the slab's atoms are marked (s) and the layer's (l), and z is from the slab's highest atom under the layer alone. Atoms count as bonded within 1.22 times the sum of their covalent radii plus 0.1 Å, and hollows of different stacking aren't told apart. Wavenumbers are with the slab held still, so by the reduced mass the stretch of a bond to one of its atoms is too low, by up to about half where that atom is much the lighter. The layer is held still too, so the stretch of a heavy atom's bond to one of its light atoms can be several times too low. The layer's copies are spectators, and whatever the equation names is added to them. Every structure has that same count, which stay whole on the slab but are arranged anew, and its energy is taken against the layer alone, as its own search arranged it, which needn't be the lowest way. What is added can squeeze the spectators into the rest of a small cell, which can cost more than on a wide face at this coverage. Only a metal atom that is added, bare or in a complex, may bond to spectators, and not if one of its ligands is their like. Any other bond to one counts as another species, and so as another step. Whether such a layer would form, or last at a process's temperature, isn't tested here.", "the_layer_alone_in_rev-vdW-DF2": {"copies_by_their_bonds": {"P to 1 Ni": 3}}, "known_errors": ["Against 9 binding energies of H, O and small molecules on Ru, Rh and Ir, derived from measurements, the mean absolute error was 0.33 eV (29% of the mean size) in rev-vdW-DF2, 0.49 (43%) in r²SCAN+rVV10, 0.33 (29%) in optB88-vdW and 0.29 (25%) in RPBE. In rev-vdW-DF2, all of them were too strong. RPBE's error is mostly that of NH₃ and two alkanes, which it binds too weakly or not at all. In rev-vdW-DF2, 7 differences between them of over 0.2 eV (0.61 on average) were 25% off, and 100% had the right sign. So rev-vdW-DF2 missed our pass mark (0.2 eV and 25%, with differences under 50% off and 85% right in sign). Trends between faces are barely tested. No measured case had a halogen, a precursor or a large ligand, or was on Mo or a compound.", "That check is of clean faces. Among spectators only two values were checked, water's binding among O on Ru and CO's barrier to burning among O on Rh (with 0.44 of a layer, against the measured 0.5), and the mean absolute error was 0.18 eV (20% of the mean size) in rev-vdW-DF2, 0.33 (37%) in r²SCAN+rVV10, 0.18 (21%) in optB88-vdW and 0.27 (30%) in RPBE. These are too few for a pass.", "A lower arrangement may exist. A fragment that is no step's reactant has seldom had such a start.", "Of 161 random states and tops on covered faces, a search twice as long from another seed found one lower by over 0.1 eV for 29 (18%), by 1.12 eV at most, and only a higher one for 25. It found one for 1 of the 2 that had none.", "In 14 random cases with no spin in the narrower cells, VASP's r²SCAN+rVV10 gave the saddles' heights over their two ends within 0.008 eV of this program's on average (1.0% of their mean size), and 0.04 eV at worst."], "search": "The learned potential PET-MAD relaxed 62 starts, and then 32 changes to the lowest. Another learned potential relaxed the lowest again. DFT relaxed 3 of the proposed structures.", "reaction": "0.5 H2(g) → H*", "its_energy_eV": {"covered": {"rev-vdW-DF2": -0.75, "r²SCAN+rVV10": -0.91, "optB88-vdW": -0.76, "RPBE": -0.65, "range": "0.26 eV, 34% of their mean size (0.16 eV without RPBE)", "signs": "agree"}, "clean": {"rev-vdW-DF2": -0.61, "r²SCAN+rVV10": -0.74, "optB88-vdW": -0.61, "RPBE": -0.53}}, "rise_from_the_clean_face_eV": {"rev-vdW-DF2": -0.14, "r²SCAN+rVV10": -0.17, "optB88-vdW": -0.15, "RPBE": -0.12, "range": "0.05 eV, 34% of their mean size (0.03 eV without RPBE)", "signs": "agree"}, "in_rev-vdW-DF2": {"bonded": "H to 1 Si", "bonded_on_the_clean_face": "H to 1 Si", "bonds_to_the_slab_Å": {"H1–Si(s)": [1.51]}, "bader_charge_e": -0.63, "work_function_eV": {"the_layer_alone": 5.04, "with_it": 5.03}, "wavenumbers_cm-1": "528 680 2031", "to_the_nearest_spectators_Å": ["H1–P(l) 2.90", "H1–F(l) 3.57", "H1–F(l) 4.05"], "structure_Å": "H1 0.00 0.00 1.49; Si(s) 0.44 -0.22 0.06; P(l) 1.16 -2.59 2.06; F(l) -2.96 1.50 2.78; F(l) 2.99 2.40 2.80"}, "run_times": ["a search for a fragment's layers with the learned potential PET-MAD (126 atoms): 3,081 s on 16 vCPUs (AMD EPYC).", "anneals by molecular dynamics, and relaxations with a learned potential, and not DFT (102 atoms): 28 s on one shared H100.", "relaxations with a learned potential, and not DFT, 2 runs (102 to 103 atoms): 1 to 2 s each on one shared H100.", "rev-vdW-DF2 relaxation of a slab in our DFT code, 7 runs (102 to 103 atoms): 90 to 162 s each on 16 vCPUs (AMD EPYC, Intel Xeon).", "rev-vdW-DF2 single point on a slab in our DFT code, with a search for lower electronic states, 3 runs (102 to 103 atoms): 101 to 438 s each on 16 vCPUs (AMD EPYC, Intel Xeon).", "a search for a fragment's poses with the learned potential PET-MAD (91 atoms): 100 s on 16 vCPUs (AMD EPYC).", "a search for a fragment's poses among spectators with the learned potential PET-MAD (103 atoms): 619 s on 16 vCPUs (Intel Xeon).", "r²SCAN+rVV10 single point on a slab in our DFT code, with a search for lower electronic states, 2 runs (102 to 103 atoms): 225 to 490 s each on 16 vCPUs (AMD EPYC, Intel Xeon).", "optB88-vdW single point on a slab in our DFT code, with a search for lower electronic states, 2 runs (102 to 103 atoms): 63 to 152 s each on 16 vCPUs (AMD EPYC, Intel Xeon).", "RPBE single point on a slab in our DFT code, with a search for lower electronic states, 2 runs (102 to 103 atoms): 51 to 52 s each on 16 vCPUs (AMD EPYC).", "rev-vdW-DF2 force constants of an adsorbate by finite differences in our DFT code (103 atoms): 176 s on 16 vCPUs (Intel Xeon)."]}